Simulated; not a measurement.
{"formula": "Cr2Ni9Pd", "space_group": "P4/mmm", "property": "relaxed structure and formation energy", "method": {"name": "r²SCAN", "program": "dft", "known_error": "On magnetic metals in our tests, it missed measured formation enthalpies by 0.08 eV per atom and volumes by 2% on average. Its competing phases and elements may have used any of our builds. Put on one zero, their energies agreed within 0.13 meV per atom in nine of ten, but about one magnetic run in fifty ended in another state."}, "notes": ["A learned potential took the relaxation's first steps, and DFT finished it. No distortion of lower symmetry was looked for, except any that an order of spins or orbitals brings, so the crystal may be unstable against one.", "The hull is built from a list of measured and predicted phases of these elements, in the same method. Most of those were relaxed by a learned potential and then loosely by DFT, which in a few left the potential's cell as it was.", "In our tests the cohesive energies of 22 transition metals missed by 0.4 eV per atom on average, and a compound carries its elements' errors in proportion.", "The states at the Fermi level are averaged over about 0.1 eV.", "A label such as Ni1 counts that element's sites, in the structure's order.", "Our list of phases has no other structure of this formula, so none was compared.", "r²SCAN puts the magnetic metals Cr, Fe and Co too low in energy beside many of their compounds, so one that has been made can seem unstable, most of all where that element is among its competing phases. In our tests, the formation energies of CoSb, Co₂P, Zr₂Co, HfCo₂, FeGe, FeSi and Cr₃Si lay about 0.1 to 0.2 eV per atom above measured ones, but those of Pt's alloys with Cr or Fe (CrPt₃, FePt, FePt₃ and Fe₃Pt) lay about as far below.", "r²SCAN can give a metal moments that are too large, or that the real one lacks, and can choose the wrong order."], "caution": "Some of these results are doubtful; see the notes after them.", "values": {"formation_energy_eV_per_atom": 0.04, "energy_above_hull_meV_per_atom": 65, "cohesive_energy_eV_per_atom": 4.37, "band_gap_eV": 0.0, "states_at_fermi_level_per_eV_per_atom": 1.01, "unenhanced_sommerfeld_coefficient_mJ_per_K2_per_mol_of_atoms": 2.38, "density_g_per_cm3": 9.03, "volume_Å3_per_atom": 11.32, "magnetic_order": "ferrimagnetic", "kind_of_order_is_decided_in_this_method": false, "net_moment_μB_per_formula_unit": 4.39, "dimensions_of_bonding": 3, "is_polar": false, "nearest_neighbours_Å": {"Cr–Ni": 2.49, "Ni–Ni": 2.5, "Ni–Pd": 2.52}, "neighbours": {"Cr": "12 Ni (4 at 2.49, 4 at 2.51 and 4 at 2.52 Å) [cuboctahedron]", "Ni1": "4 Pd at 2.52 Å and 8 Ni at 2.56 Å [cuboctahedron]", "Ni2": "8 Ni (4 at 2.50 and 4 at 2.52 Å) and 4 Cr at 2.51 Å [cuboctahedron]", "Ni3": "8 Ni at 2.50 Å and 4 Cr at 2.52 Å [cuboctahedron]", "Ni4": "2 Cr at 2.49 Å, 8 Ni (2 at 2.50, 4 at 2.52 and 2 at 2.56 Å) and 2 Pd at 2.56 Å [cuboctahedron]", "Pd": "12 Ni (4 at 2.52 and 8 at 2.56 Å) [cuboctahedron]"}, "shortest_distances_of_other_pairs_Å": {"Cr–Cr": 3.53, "Pd–Pd": 3.56, "Cr–Pd": 3.59}, "lowest_mixture_of_other_formulas": [{"formula": "Ni", "share_of_atoms": 0.75}, {"formula": "CrPd", "space_group": "P4/mmm", "share_of_atoms": 0.167, "formation_energy_eV_per_atom": -0.149, "structure_is_by_analogy": true}, {"formula": "Cr", "share_of_atoms": 0.083}], "energy_above_that_mixture_meV_per_atom": 65}, "structure": {"cell": {"a": 3.562, "c": 10.704}, "sites": [["Cr", "2g", 0, 0, 0.3352], ["Ni", "1c", 0.5, 0.5, 0], ["Ni", "2e", 0, 0.5, 0.5], ["Ni", "2h", 0.5, 0.5, 0.3362], ["Ni", "4i", 0, 0.5, 0.172], ["Pd", "1a", 0, 0, 0]], "relaxed_in": "r²SCAN", "before_relaxation": {"source": "a calculated one from the Alexandria database", "space_group": "P4/mmm", "cell": {"a": 3.575, "c": 10.741}, "sites": [["Cr", "2g", 0, 0, 0.3334], ["Ni", "1c", 0.5, 0.5, 0], ["Ni", "2e", 0, 0.5, 0.5], ["Ni", "2h", 0.5, 0.5, 0.338], ["Ni", "4i", 0, 0.5, 0.1763], ["Pd", "1a", 0, 0, 0]]}}, "notes_on_the_results": {"notes": ["The formation energy is relative to antiferromagnetic bcc Cr, ferromagnetic fcc Ni and fcc Pd (ferromagnetic in r²SCAN, unlike the real metal; the moments lower that metal by about 10 meV per Pd atom).", "The magnetic order is undecided, since the lowest states are too close to rank with confidence.", "In its magnetic order, a distortion shifts atoms by up to 0.04 Å, which is averaged out in the structure that is given."]}, "run_times": {"relaxation_and_ground_state": ["The learned potential PET-OMat, first guess at the structure, which DFT may not use (12 atoms): 9 s on 4 vCPUs (Intel Xeon).", "r²SCAN single point, 4 runs (12 atoms): from 12 s (256 k-points, light settings) to 33 s (100 k-points, spin-polarised) on 4 vCPUs (Intel Xeon), summing to 86 s.", "r²SCAN single point, 9 runs (spin-polarised): from 10 s to 48 s (both of those: 24 atoms, 128 k-points, light settings) on 16 vCPUs, summing to 3.6 min.", "r²SCAN relaxation, 3 runs (spin-polarised, 5 steps): from 15 s (12 atoms, 288 k-points) to 22 s (24 atoms, 144 k-points) on 16 vCPUs (AMD EPYC), summing to 53 s.", "r²SCAN single point (12 atoms, 256 k-points, spin-polarised, light settings): 3.1 min on 4 vCPUs (Intel Xeon).", "r²SCAN single point, 5 runs (24 atoms, 128 k-points, spin-polarised, light settings): 30 to 79 s each on 16 vCPUs (Intel Xeon), summing to 4.3 min.", "r²SCAN single point with band energies (24 atoms, 384 k-points, bands at 102 k-points, spin-polarised): 60 s on 16 vCPUs (AMD EPYC).", "Together these used 2.9 vCPU-hours."]}}